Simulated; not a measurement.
{"formula": "MgAuAl2", "space_group": "Cmcm", "property": "relaxed structure and formation energy", "method": {"name": "r²SCAN", "program": "our DFT code", "known_error": "On alloys and other crystals with few anions or none in our tests, it missed measured formation enthalpies by 0.05 eV per atom and volumes by 1.5% on average. Its competing phases and elements may have used one too. Put on one zero, their energies agreed within 0.13 meV per atom in nine of ten, but about one magnetic run in fifty ended in another state."}, "notes": ["A learned potential took the relaxation's first steps, and DFT finished it. No distortion of lower symmetry was looked for, except any that an order of spins or orbitals brings, so the crystal may be unstable against one.", "The values with spin–orbit coupling rest on a further run, with no atom moved. All the others leave it out. In our tests on six compounds, our DFT code and VASP differed by 0.01 eV per atom on average in the coupling's effect on the formation energy.", "The hull is built from a list of measured and predicted phases of these elements, in the same method. Most of those were relaxed by a learned potential and then loosely by DFT, which in a few left the potential's cell as it was.", "In our tests the cohesive energies of 22 transition metals missed by 0.4 eV per atom on average, and a compound carries its elements' errors in proportion.", "The states at the Fermi level are averaged over about 0.1 eV.", "The formation energy is relative to hcp Mg, fcc Au and fcc Al.", "Our list of phases has no other structure of this formula, so none was compared."], "structure": {"cell": {"a": 4.11, "b": 9.387, "c": 7.439}, "sites": [["Mg", "4c", 0, 0.0698, 0.25], ["Au", "4c", 0, 0.7832, 0.25], ["Al", "8f", 0, 0.36, 0.0514]], "relaxed_in": "r²SCAN", "before_relaxation": {"source": "a calculated one from the Alexandria database", "space_group": "Cmcm", "cell": {"a": 4.091, "b": 9.463, "c": 7.577}, "sites": [["Mg", "4c", 0, 0.0687, 0.25], ["Au", "4c", 0, 0.7813, 0.25], ["Al", "8f", 0, 0.3607, 0.0499]]}}, "values": {"formation_energy_eV_per_atom": -0.4, "energy_above_hull_meV_per_atom": 0, "cohesive_energy_eV_per_atom": 3.48, "band_gap_eV": 0.0, "states_at_fermi_level_per_eV_per_atom": 0.31, "unenhanced_sommerfeld_coefficient_mJ_per_K2_per_mol_of_atoms": 0.73, "density_g_per_cm3": 6.37, "volume_Å3_per_atom": 17.94, "magnetic_order": "none", "formation_energy_with_spin_orbit_eV_per_atom": -0.428, "band_gap_with_spin_orbit_eV": 0.0, "states_at_fermi_level_with_spin_orbit_per_eV_per_atom": 0.31, "dimensions_of_bonding": 3, "is_polar": false, "nearest_neighbours_Å": {"Au–Al": 2.61, "Mg–Au": 2.69}, "neighbours": {"Mg": "3 Au (1 at 2.69 and 2 at 2.87 Å) and 10 Al (2 at 3.10, 4 at 3.11 and 4 at 3.21 Å)", "Au": "6 Al (2 at 2.61 and 4 at 2.63 Å) and 3 Mg (1 at 2.69 and 2 at 2.87 Å)", "Al": "3 Au (1 at 2.61 and 2 at 2.63 Å), 4 Al (1 at 2.74, 1 at 2.95 and 2 at 3.01 Å) and 5 Mg (1 at 3.10, 2 at 3.11 and 2 at 3.21 Å)"}, "shortest_distances_of_other_pairs_Å": {"Mg–Mg": 3.94}, "lowest_mixture_of_other_formulas": [{"formula": "MgAuAl", "space_group": "Pnma", "share_of_atoms": 0.75, "formation_energy_eV_per_atom": -0.521, "structure_is_by_analogy": true}, {"formula": "Al", "share_of_atoms": 0.25}], "energy_above_that_mixture_meV_per_atom": -9}, "notes_on_the_results": {"notes": ["The relaxed crystal is itself among the listed phases, one built by analogy with a form of MgCuAl₂.", "No moments survive from a start with parallel spins."]}, "run_times": {"relaxation_and_ground_state": ["The learned potential PET-MAD, first guess at the structure, which DFT may not use (8 atoms): 13 s on 4 vCPUs (AMD EPYC).", "Our DFT code, r²SCAN single point, 4 runs (8 atoms): from 6 s (240 k-points, light settings) to 12 s (800 k-points) on 4 vCPUs (AMD EPYC), summing to 37 s.", "Our DFT code, r²SCAN relaxation (8 atoms, 288 k-points, 6 steps): 10 s on 16 vCPUs (AMD EPYC).", "Our DFT code, r²SCAN single point with band energies (8 atoms, 400 k-points, bands at 286 k-points): 11 s on 16 vCPUs (AMD EPYC).", "Our DFT code, r²SCAN single point with density of states (8 atoms, 144 k-points, 1,152-point k-mesh for the density of states): 12 s on 4 vCPUs (AMD EPYC).", "Our DFT code, r²SCAN+SOC single point with density of states (8 atoms, 144 k-points, 1,152-point k-mesh for the density of states): 18 s on 16 vCPUs (AMD EPYC).", "Together these used 15 vCPU-minutes."]}}